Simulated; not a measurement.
{"formula": "AgZn2InS4", "space_group": "I-42m", "property": "quasiparticle band gap", "method": {"name": "G₀W₀ from r²SCAN with the DFT code's correction for the incomplete basis, without phonons or spin–orbit coupling, but for the values that name the coupling", "program": "The DFT code, with the basis correction from", "known_error": "In our tests on 29 compounds of Ag, G₀W₀ from r²SCAN with the basis correction and the self-energy's diagonal alone missed 16 measured band gaps by 0.2 eV on average (by 7% in the median) and by 0.4 at worst, and was too wide in 4 and too narrow in 12. It lay from 0.27 eV below to 0.70 eV above the 13 measured optical gaps, which excitons can lower, and differed from them by 9% in the median. Spin–orbit coupling was included in those tests."}, "notes": ["For the gap with spin–orbit coupling, each band edge is moved as the coupling moves it in r²SCAN.", "Excitons absorb light below this gap: by some tens of meV in a covalent semiconductor, by up to several tenths of an eV in an oxide, and by 1 to 4 eV where molecular ions or separate groups, such as NO₂⁻ or VO₄³⁻, hold them."], "structure": {"cell": {"a": 5.588, "c": 11.236}, "sites": [["Ag", "2a", 0, 0, 0], ["Zn", "4d", 0, 0.5, 0.25], ["In", "2b", 0, 0, 0.5], ["S", "8i", 0.2455, 0.2455, 0.3637]], "relaxed_in": "r²SCAN", "starting_structure": "a calculated one, made by putting other elements into a structure from the Materials Project or the Crystallography Open Database and relaxing it with the learned potential PET-OMat"}, "values": {"band_gap_eV": 2.5, "gap_type": "direct", "valence_top_at": "Γ", "conduction_bottom_at": "Γ", "least_direct_gap_eV": 2.5, "numerical_error_eV": 0.25, "quasiparticle_weight_at_valence_top": 0.77, "quasiparticle_weight_at_conduction_bottom": 0.8, "gap_between_the_same_states_in_r²SCAN_eV": 1.52, "gap_between_the_same_states_with_bare_exchange_eV": 8.4, "band_gap_with_spin_orbit_eV": 2.49, "least_direct_gap_with_spin_orbit_eV": 2.49}, "measured": ["Measured on Ag0.5In0.5ZnS2 (alloy): optical gap 1.95 eV (solid solution of ZnS and AgInS2)."], "ground_state": {"method": "r²SCAN", "program": "dft", "energy_above_hull_meV_per_atom": 18, "band_gap_eV": 1.52, "magnetic_order": "none"}, "notes_on_the_results": {"notes": ["On 64 k-points, with the screening and the empty bands cut off at 100 eV, G₀W₀'s gap is an unconverged 2.19 eV between the final edge states. Extrapolating the mesh, from 32 and 64 points, changes that by +0.01 eV. The DFT code's own correction for the incomplete basis, taken from two further runs on that finer mesh, one without it and one with it and with the program's own choice of bands and screening cutoff, changes it by +0.30 eV. The numerical error is about ±0.25 eV, mostly from the basis. The basis's share of that error isn't measured for this crystal, but is taken as 40% of the correction, and at least 0.25 eV.", "The compact d levels of Ag and Zn converge very slowly with the basis in GW, so where they form a band edge, the gap rests on the DFT code's correction for that basis, and may be off by a few tenths of an eV. Its accuracy isn't established for Zn, where the error may be larger.", "Spin–orbit coupling changes r²SCAN's gap by under 0.02 eV.", "As is usual, this G₀W₀ takes only the self-energy's diagonal, and linearises the quasiparticle equation. The weights Z are from the runs without the basis correction.", "The DFT code gives the quasiparticle levels and their correction for the basis, and our own scripts extrapolate them in k-points and interpolate them onto a denser mesh of k-points."]}, "run_times": {"this_property": ["G₀W₀@r²SCAN quasiparticle energies with their ground state, 3 runs (8 atoms, 438 bands, 100 eV screening cutoff): from 9 s (16 k-points) to 28 s (4×4×4 k-mesh) on 4 vCPUs (AMD EPYC), summing to 56 s.", "r²SCAN single point with band energies, 2 runs (8 atoms, 75 k-points): 7 s (bands at 3 k-points) and 8 s (bands at 5 k-points) on 4 vCPUs (Intel Xeon).", "G₀W₀@r²SCAN quasiparticle energies without the basis correction, with their ground state (8 atoms, 4×4×4 k-mesh, 438 bands, 100 eV screening cutoff): 71 s on 4 vCPUs (Intel Xeon).", "G₀W₀@r²SCAN quasiparticle energies with the basis correction, with their ground state (8 atoms, 4×4×4 k-mesh, 265 bands, 100 eV screening cutoff): 62 s on 4 vCPUs (Intel Xeon).", "r²SCAN+SOC single point with band energies (8 atoms, 75 k-points, with a search for the band edges over many further k-points): 17 s on 4 vCPUs (AMD EPYC 9R45).", "Together these used 15 vCPU-minutes."]}}